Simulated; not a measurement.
{"formula": "Li4Ba2GeSi", "space_group": "Pmm2", "property": "electric field gradients and quadrupole couplings", "method": {"name": "r²SCAN", "program": "dft", "known_error": "In our tests on 74 crystals, 83 quadrupole couplings of various elements lay typically 10% from the measured ones, and within 25% four times in five, though small ones can be far off."}, "notes": ["The gradients are for atoms at rest. Vzz is the tensor's principal value of largest size. A coupling is the size of eQVzz/h, for the isotope's tabulated quadrupole moment Q (Stone, IAEA, INDC(NDS)-0833, 2021). A site's number counts its element's sites in the structure's order."], "caution": "Some of these results are doubtful; see the notes after them.", "values": {"sites": {"Li1": {"Vzz_1e21_V_per_m2": 0.31, "asymmetry": 0.05, "Vzz_axis": "at 77° to its shortest bond (to Li)", "isotope": "7Li", "quadrupole_coupling_size_MHz": 0.295, "highest_NQR_line_MHz": 0.148}, "Li2": {"Vzz_1e21_V_per_m2": 0.3, "asymmetry": 0.12, "Vzz_axis": "at 77° to its shortest bond (to Li)", "isotope": "7Li", "quadrupole_coupling_size_MHz": 0.294, "highest_NQR_line_MHz": 0.147}, "Ba1": {"Vzz_1e21_V_per_m2": 3.37, "asymmetry": 0.47, "isotope": "137Ba", "quadrupole_coupling_size_MHz": 19.2, "highest_NQR_line_MHz": 9.95}, "Ba2": {"Vzz_1e21_V_per_m2": 3.53, "asymmetry": 0.59, "isotope": "137Ba", "quadrupole_coupling_size_MHz": 20.1, "highest_NQR_line_MHz": 10.6}, "Ge": {"Vzz_1e21_V_per_m2": 4.61, "asymmetry": 0.05, "isotope": "73Ge", "quadrupole_coupling_size_MHz": 21.8, "highest_NQR_line_MHz": 3.64}, "Si": {"Vzz_1e21_V_per_m2": 1.71, "asymmetry": 0.02}}}, "structure": {"cell": {"a": 4.678, "b": 6.729, "c": 6.327}, "sites": [["Li", "2g", 0, 0.1999, 0], ["Li", "2h", 0.5, 0.2989, 0.1768], ["Ba", "1a", 0, 0, 0.4946], ["Ba", "1d", 0.5, 0.5, 0.6838], ["Ge", "1b", 0, 0.5, 0.2826], ["Si", "1c", 0.5, 0, 0.8966]], "relaxed_in": "r²SCAN", "starting_structure": "a calculated one from the Open Quantum Materials Database"}, "ground_state": {"method": "r²SCAN", "program": "dft", "energy_above_hull_meV_per_atom": 0, "magnetic_order": "none"}, "notes_on_the_results": {"notes": ["At Ba1, Ba2, Ge and Si, a coarser mesh of k-points may change the gradient by up to a quarter, or by 0.04 × 10²¹ V/m² where it is small.", "The remaining notes are on the crystal's structure and ground state.", "The ground state's bands, in r²SCAN, touch or overlap only slightly, and that functional can close a real gap."]}, "run_times": {"this_property": ["r²SCAN single point with electric field gradients, 2 runs (8 atoms): 15 s (980 k-points) and 24 s (1,980 k-points) on 16 vCPUs (Intel Xeon)."]}}